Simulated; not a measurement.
{"formula": "CoPt6Cu", "space_group": "P4/mmm", "property": "electric field gradients and quadrupole couplings", "method": {"name": "r²SCAN", "program": "dft", "known_error": "These runs use the DFT code's usual PAW data, as the ground state did."}, "notes": ["The gradients are for atoms at rest. Vzz is the tensor's principal value of largest size. A coupling is the size of eQVzz/h, for the isotope's tabulated quadrupole moment Q (Stone, IAEA, INDC(NDS)-0833, 2021). A site's number counts its element's sites in the structure's order.", "Spin–orbit coupling is left out, which can move the gradients at and beside Pt. In our tests it moved some heavy elements' by next to nothing, and Bi's in Bi₂Se₃ by over half.", "The remaining notes are on the crystal's structure and ground state.", "r²SCAN can give a metal moments that are too large, or that the real one lacks, and can choose the wrong order."], "caution": "Some of these results are doubtful; see the notes after them.", "values": {"sites": {"Co": {"Vzz_1e21_V_per_m2": -0.72, "asymmetry": 0.13, "isotope": "59Co", "quadrupole_coupling_size_MHz": 7.35, "highest_NQR_line_MHz": 1.57}, "Pt1": {"Vzz_1e21_V_per_m2": -8.36, "asymmetry": 0.02, "Vzz_axis": "along c"}, "Pt2": {"Vzz_1e21_V_per_m2": -3.68, "asymmetry": 0.18, "Vzz_axis": "along c"}, "Pt3": {"Vzz_1e21_V_per_m2": -6.54, "asymmetry": 0.01, "Vzz_axis": "at right angles to c"}, "Cu": {"Vzz_1e21_V_per_m2": null}}}, "structure": {"cell": {"a": 3.864, "c": 7.743}, "sites": [["Co", "1a", 0, 0, 0], ["Pt", "1c", 0.5, 0.5, 0], ["Pt", "1d", 0.5, 0.5, 0.5], ["Pt", "4i", 0, 0.5, 0.2494], ["Cu", "1b", 0, 0, 0.5]], "relaxed_in": "r²SCAN", "starting_structure": "a calculated one from the Alexandria database"}, "ground_state": {"method": "r²SCAN", "program": "dft", "energy_above_hull_meV_per_atom": 0, "magnetic_order": "antiferromagnetic"}, "notes_on_the_results": {"notes": ["In 10²¹ V/m², Vzz comes out as +0.08 (asymmetry 0.13) at Cu. That isn't given as a value, since it changes much with the k-points.", "At Pt1, a coarser mesh of k-points changes the gradient by 7%.", "At Pt2, a coarser mesh of k-points changes the gradient by 11%.", "At Pt3, a coarser mesh of k-points changes the gradient by 8%.", "By Löwdin's projections in the DFT code, Pt1's d orbitals hold 8.98 electrons, and dxy + dx²−y² − (dxz + dyz)/2 − dz² is +0.08, with z along the axis of Vzz; Pt2's d orbitals hold 9.00 electrons, and dxy + dx²−y² − (dxz + dyz)/2 − dz² is +0.11, with z along the axis of Vzz; Pt3's d orbitals hold 8.99 electrons, and dxy + dx²−y² − (dxz + dyz)/2 − dz² is +0.09, with z along the axis of Vzz. These counts move charge from anions to cations, so they compare only between sites with like neighbours, and to about 0.03 electron. A positive imbalance makes Vzz more positive, but uneven p orbitals, which aren't counted, often outweigh it.", "The gradient at Pt1, Pt2 and Pt3 is what is left of large parts that cancel.", "At Co, a coarser mesh of k-points may change the gradient by up to a quarter, or by 0.04 × 10²¹ V/m² where it is small.", "We haven't compared a gradient at Pt1, Pt2 and Pt3 with measurement, so the known error doesn't cover it.", "The gradients are those of the magnetic state, whose order, uneven filling of the orbitals or slight distortion can give a site a gradient or an asymmetry that the structure's symmetry forbids. Where it makes a site's atoms differ, the largest is given. Vzz runs from −6.54 to −6.10 at Pt3. An NQR line leaves out the hyperfine field of that order, which would split it."]}, "run_times": {"this_property": ["r²SCAN single point with electric field gradients (16 atoms, 792 k-points, spin-polarised): 3.5 min on 16 vCPUs (Intel Xeon).", "r²SCAN single point with electric field gradients on a coarser k-mesh as a check (16 atoms, 400 k-points, spin-polarised): 81 s on 16 vCPUs (Intel Xeon).", "r²SCAN single point (16 atoms, 400 k-points, spin-polarised): 62 s on 16 vCPUs (AMD EPYC).", "Together these used 94 vCPU-minutes."]}}